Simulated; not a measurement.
{"series": "Ru(EtCp)* → Ru(cyclo[C(CHCH3)CHCHCHCH])* + H* (EtCp is ethylcyclopentadienyl, C7H9), on the clean faces of conductors", "what_changes": "the face", "about": "These values are gathered from the members' own records, and the series may have further members that aren't given here. A pair of members is compared in the methods that have both. The methods disagree on it if two put it in opposite orders, each by more than any stated margin, and it's otherwise too close to tell if one is within that margin. Signs are counted likewise. A percentage is null where the mean size is within the margin. Agreement between methods doesn't show that they're right.", "quantities": [{"quantity": "the reaction's energy, in eV", "methods_and_checks": ["Plane-wave PAW DFT. rev-vdW-DF2 made the structures and vibrations, from starts that learned potentials proposed, and r²SCAN+rVV10, optB88-vdW and RPBE are single points on those structures. optB88-vdW is close kin to rev-vdW-DF2, so their agreement shows little, and RPBE has no dispersion, so it binds large fragments too weakly. A star marks what is adsorbed. Each fragment is alone in its cell on a clean face, where a film that grows is crowded and rough. Energies are electronic, with no zero-point energy unless they say so. Against 9 binding energies of H, O and small molecules on Ru, Rh and Ir, derived from measurements, the mean absolute error was 0.33 eV (29% of the mean size) in rev-vdW-DF2, 0.49 (43%) in r²SCAN+rVV10, 0.33 (29%) in optB88-vdW and 0.29 (25%) in RPBE. In rev-vdW-DF2, all of them were too strong. RPBE's error is mostly that of NH₃ and two alkanes, which it binds too weakly or not at all. In rev-vdW-DF2, 7 differences between them of over 0.2 eV (0.61 on average) were 25% off, and 100% had the right sign. So rev-vdW-DF2 missed our pass mark (0.2 eV and 25%, with differences under 50% off and 85% right in sign). Trends between faces are barely tested. No measured case had a halogen, a precursor or a large ligand, or was on Mo or a compound. In all 26 whole reactions that were checked against tabulated enthalpies (of metal halides, carbonyls and RuO₄), all four methods put the way from the gaseous precursor to the film too far uphill, by a mean 1.6 to 1.9 eV a molecule (47% to 57% of the mean size). Their spread doesn't show this error, and how it's shared among the steps is unknown."], "members": [{"member": "CsCl-type RuSi(110)", "rev-vdW-DF2": 0.49, "r²SCAN+rVV10": 0.53, "optB88-vdW": 0.59, "RPBE": 0.88}, {"member": "Ru(0001)", "note": "Ru(cyclo[C(CHCH3)CHCHCHCH])* has a ring that lies on the slab, and holds its Ru by only one carbon, so it's well on the way to splitting.", "rev-vdW-DF2": -0.16, "r²SCAN+rVV10": -0.23, "optB88-vdW": 0.09, "RPBE": 0.87}, {"member": "Ru(10-11)", "note": "Ru(cyclo[C(CHCH3)CHCHCHCH])* has a ring that lies on the slab, and holds its Ru by only one carbon, so it's well on the way to splitting.", "rev-vdW-DF2": -0.47, "r²SCAN+rVV10": -0.59, "optB88-vdW": -0.29, "RPBE": 0.15}, {"member": "RuAl(100)", "rev-vdW-DF2": 0.64, "r²SCAN+rVV10": 0.91, "optB88-vdW": 0.56, "RPBE": 0.78}], "agreement": {"margin": 0.05, "all methods but RPBE": {"on_each_member's_sign": {"agree": 3, "disagree": 1}, "on_each_pair's_order": {"agree": 5, "disagree": 0, "too_close_to_tell": 1}}, "all methods": {"on_each_member's_sign": {"agree": 2, "disagree": 2}, "on_each_pair's_order": {"agree": 3, "disagree": 2, "too_close_to_tell": 1}}, "r²SCAN+rVV10 against rev-vdW-DF2": {"on_each_member's_sign": {"agree": 4, "disagree": 0}, "on_each_pair's_order": {"agree": 6, "disagree": 0}, "mean_difference": 0.03, "mean_absolute_difference_as_percent_of_the_mean_size": 28.4, "mean_absolute_difference_in_changes_between_members_as_percent_of_their_mean_size": 32.2}, "optB88-vdW against rev-vdW-DF2": {"on_each_member's_sign": {"agree": 3, "disagree": 1}, "on_each_pair's_order": {"agree": 5, "disagree": 0, "too_close_to_tell": 1}, "mean_difference": 0.113, "mean_absolute_difference_as_percent_of_the_mean_size": 34.7, "mean_absolute_difference_in_changes_between_members_as_percent_of_their_mean_size": 26.9}, "RPBE against rev-vdW-DF2": {"on_each_member's_sign": {"agree": 2, "disagree": 2}, "on_each_pair's_order": {"agree": 3, "disagree": 2, "too_close_to_tell": 1}, "mean_difference": 0.545, "mean_absolute_difference_as_percent_of_the_mean_size": 123.9, "mean_absolute_difference_in_changes_between_members_as_percent_of_their_mean_size": 72.9}}}, {"quantity": "the barrier, as the rise from the reactants to the highest of them, the top and the products, in eV", "methods_and_checks": ["Plane-wave PAW DFT. rev-vdW-DF2 made the structures and vibrations, from starts that learned potentials proposed, and r²SCAN+rVV10, optB88-vdW and RPBE are single points on those structures. optB88-vdW is close kin to rev-vdW-DF2, so their agreement shows little, and RPBE has no dispersion, so it binds large fragments too weakly. A star marks what is adsorbed. Each fragment is alone in its cell on a clean face, where a film that grows is crowded and rough. Energies are electronic, with no zero-point energy unless they say so. Against 15 barriers of small molecules on Ru, Rh, Ir and NiAl, derived from measurements (three are those of functionals that match molecular beams, one of them RPBE), the mean absolute error was 0.41 eV (46% of the mean size) in rev-vdW-DF2, 0.50 (55%) in r²SCAN+rVV10, 0.35 (39%) in optB88-vdW and 0.16 (18%) in RPBE. On average rev-vdW-DF2 put the 7 from the gas 0.56 eV (77%) too low, the 5 splittings on the surface 0.29 eV (31%) too low and the 3 recombinations 0.28 eV (22%) too high. In rev-vdW-DF2, 29 differences between them of over 0.2 eV (0.87 on average) were 58% off, and 86% had the right sign. So rev-vdW-DF2 missed our pass mark (0.2 eV and 25%, with differences under 50% off and 85% right in sign). RPBE met it. Trends between faces are barely tested. No measured case had a halogen, a precursor or a large ligand, or was on Mo or a silicide. In all 26 whole reactions that were checked against tabulated enthalpies (of metal halides, carbonyls and RuO₄), all four methods put the way from the gaseous precursor to the film too far uphill, by a mean 1.6 to 1.9 eV a molecule (47% to 57% of the mean size). Their spread doesn't show this error, and how it's shared among the steps is unknown."], "members": [{"member": "CsCl-type RuSi(110)", "rev-vdW-DF2": 1.09, "r²SCAN+rVV10": 1.19, "optB88-vdW": 1.11, "RPBE": 1.28}, {"member": "Ru(0001)", "note": "Ru(cyclo[C(CHCH3)CHCHCHCH])* has a ring that lies on the slab, and holds its Ru by only one carbon, so it's well on the way to splitting.", "rev-vdW-DF2": 0.72, "r²SCAN+rVV10": 0.71, "optB88-vdW": 0.83, "RPBE": 1.09}, {"member": "Ru(10-11)", "note": "Ru(cyclo[C(CHCH3)CHCHCHCH])* has a ring that lies on the slab, and holds its Ru by only one carbon, so it's well on the way to splitting.", "rev-vdW-DF2": 0.6, "r²SCAN+rVV10": 0.62, "optB88-vdW": 0.69, "RPBE": 0.82}, {"member": "RuAl(100)", "rev-vdW-DF2": 1.23, "r²SCAN+rVV10": 1.41, "optB88-vdW": 1.18, "RPBE": 1.3}], "agreement": {"margin": 0.05, "all methods but RPBE": {"on_each_member's_sign": {"agree": 4, "disagree": 0}, "on_each_pair's_order": {"agree": 6, "disagree": 0}}, "all methods": {"on_each_member's_sign": {"agree": 4, "disagree": 0}, "on_each_pair's_order": {"agree": 5, "disagree": 0, "too_close_to_tell": 1}}, "r²SCAN+rVV10 against rev-vdW-DF2": {"on_each_member's_sign": {"agree": 4, "disagree": 0}, "on_each_pair's_order": {"agree": 6, "disagree": 0}, "mean_difference": 0.0725, "mean_absolute_difference_as_percent_of_the_mean_size": 8.5, "mean_absolute_difference_in_changes_between_members_as_percent_of_their_mean_size": 28.8}, "optB88-vdW against rev-vdW-DF2": {"on_each_member's_sign": {"agree": 4, "disagree": 0}, "on_each_pair's_order": {"agree": 6, "disagree": 0}, "mean_difference": 0.0425, "mean_absolute_difference_as_percent_of_the_mean_size": 7.4, "mean_absolute_difference_in_changes_between_members_as_percent_of_their_mean_size": 24.3}, "RPBE against rev-vdW-DF2": {"on_each_member's_sign": {"agree": 4, "disagree": 0}, "on_each_pair's_order": {"agree": 5, "disagree": 0, "too_close_to_tell": 1}, "mean_difference": 0.213, "mean_absolute_difference_as_percent_of_the_mean_size": 23.4, "mean_absolute_difference_in_changes_between_members_as_percent_of_their_mean_size": 41.2}}}]}